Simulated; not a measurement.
{"formula": "Eu2F5", "space_group": "C2/c", "property": "Mössbauer parameters", "of": {"nucleus": "151Eu"}, "method": {"name": "r²SCAN", "program": "dft", "known_error": "In our tests its isomer shifts missed 26 measured ones by 1.3 mm/s on average, of a range of 14."}, "notes": ["The parameters are for atoms at rest. Velocities are for the γ ray of 21.54 keV. The coupling is eQVzz, for the ground level's tabulated quadrupole moment Q of +903 mb (Stone, IAEA, INDC(NDS)-0833, 2021).", "The isomer shift is against EuF₃, from the density at the nucleus by a straight line that is fitted to the measured shifts of 26 sites. It spreads the shifts of Eu(II) about half as widely again as they are measured. For Eu(III) it has held only in oxides and a fluoride. Beside Cl and Br, r²SCAN left that ion partly divalent, and its shift 4 mm/s too low. We haven't compared this nucleus's calculated couplings with measured ones.", "Spin–orbit coupling is left out, which can move the gradients at and beside Eu. In our tests it moved some heavy elements' by next to nothing, and Bi's in Bi₂Se₃ by over half.", "The gradients are those of the magnetic state, whose order, uneven filling of the orbitals or slight distortion can give a site a gradient or an asymmetry that the structure's symmetry forbids.", "In a metal, Eu that is really trivalent or of intermediate valence can come out too nearly divalent, with a shift that is several mm/s too low.", "The remaining notes are on the crystal's structure and ground state.", "r²SCAN can make the volume of a compound of divalent Eu 5% too small. It also binds trivalent Eu too weakly, by about 0.6 eV for each Eu atom beyond its usual error, in our test against measurement.", "r²SCAN can choose the wrong magnetic order in a metal."], "caution": "The crystal's structure or ground state is in some doubt; see the notes after the results.", "values": {"sites": {"Eu": {"isomer_shift_mm_per_s": -6.9, "quadrupole_coupling_mm_per_s": null}}}, "structure": {"cell": {"a": 12.888, "b": 5.043, "c": 6.338, "beta": 100.46}, "sites": [["Eu", "8f", 0.1139, 0.2216, 0.0898], ["F", "4e", 0, 0.9097, 0.25], ["F", "8f", 0.0796, 0.3569, 0.4308], ["F", "8f", 0.2177, 0.0762, 0.835]], "relaxed_in": "r²SCAN", "starting_structure": "a guess, made by putting other elements into another crystal's structure, and relaxing or resizing it with learned potentials"}, "ground_state": {"method": "r²SCAN", "program": "dft", "energy_above_hull_meV_per_atom": 23, "magnetic_order": "ferromagnetic", "kind_of_order_is_decided_in_this_method": false}, "notes_on_the_results": {"notes": ["At Eu the calculation gives a quadrupole coupling eQVzz of +13.72 mm/s, from Vzz = +10.9 at 50° to its shortest bond (to F) and η = 0.32, with Vzz in 10²¹ V/m².", "No quadrupole coupling is given as a value, since the f shell isn't half full, and this calculation can't be relied on for which of its orbitals are filled.", "No hyperfine field is given, since in our tests at Eu and Gd its contact part was 3 to 8 times the whole measured field.", "The remaining notes are on the crystal's structure and ground state.", "The crystal lies 23 meV per atom above another structure of this formula, one from our own calculations in space group C2/c too but with its atoms arranged differently.", "Its Eu has a moment of about 6 μB, which marks it as trivalent, or nearly so. The real trivalent ion has no moment in its ground state, since its orbital moment, which is left out here, cancels its spin. r²SCAN also puts its one empty majority-spin 4f level at or just above the Fermi level, which closes any real gap or makes it far too narrow.", "The magnetic order is undecided, since the lowest states are too close to rank with confidence.", "r²SCAN puts europium's filled 4f states too high, which often closes a gap, and then makes its magnetic order unreliable. In that functional the crystal's electrons nearly fill whole bands, so the real one may well be a semiconductor."]}, "run_times": {"this_property": ["r²SCAN single point with electric field gradients, 2 runs (14 atoms, spin-polarised): 54 s (480 k-points) and 5.5 min (1,050 k-points) on 16 vCPUs."]}}